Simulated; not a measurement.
{"formula": "NiGaAlO4", "space_group": "Imma", "property": "refractive index and optical absorption", "method": {"name": "r²SCAN+U by independent particles, moved to HSE06's gap, without excitons, local fields, phonons or spin–orbit coupling", "program": "dft", "known_error": "We have no test on magnets, and in our tests on 54 other crystals with direct gaps over 1.2 eV, it missed the refractive index measured below the gap by 3% on average."}, "notes": ["In a magnet one shift for all transitions is crude, and those within an ion's own shell, which colour many such crystals, are missing.", "The onsets share the error of HSE06's gap. In our tests on 44 magnetic insulators of 3d metals, HSE06 missed the measured gap, mostly an edge of absorption, by 0.7 eV on average, and was usually too wide.", "The remaining notes are on the crystal's structure and ground state.", "In our tests on oxides of divalent Mn or Ni, the gap in r²SCAN with a U was mostly too narrow, by up to 1.8 eV.", "r²SCAN+U can choose the wrong magnetic order, or give one to a crystal that really has none."], "values": {"refractive_index_at_long_wavelengths": 1.87, "electronic_permittivity": 3.48, "refractive_index_at_589_nm": 1.89, "refractive_index_at_589_nm_by_polarisation": {"along a": 1.9, "along b": 1.89, "along c": 1.89}, "birefringence_at_long_wavelengths": 0.004, "birefringence_at_589_nm": 0.005, "abbe_number": 44, "onset_of_direct_absorption_at_1_per_μm_eV": 4.93, "onset_above_band_gap_eV": 1.13, "onset_of_direct_absorption_at_10_per_μm_eV": 5.52, "direct_absorption_at_589_nm_per_μm": 0, "efficiency_of_an_ideal_solar_cell_0.5_μm_thick_by_direct_absorption_percent": 0.0}, "structure": {"cell": {"a": 5.703, "b": 5.795, "c": 8.182}, "sites": [["Ni", "4c", 0.25, 0.25, 0.25], ["Ga", "4e", 0, 0.25, 0.6332], ["Al", "4a", 0, 0, 0], ["O", "8h", 0, 0.0043, 0.23], ["O", "8i", 0.2283, 0.25, 0.9989]], "relaxed_in": "r²SCAN+U (U = 2.4 eV on Ni)", "starting_structure": "a calculated one, made by putting other elements into a structure from the Materials Project or the Crystallography Open Database and relaxing it with the learned potential PET-OMat"}, "ground_state": {"method": "r²SCAN+U", "program": "dft", "energy_above_hull_meV_per_atom": 0, "magnetic_order": "antiferromagnetic"}, "notes_on_the_results": {"notes": ["Every transition is moved up by 1.07 eV, which makes the least direct gap 3.80 eV, as in HSE06. That is also its band gap.", "The transition across r²SCAN+U's least direct gap is forbidden or nearly so: its Kane energy 2|p|²/m is under 0.01 eV. The first transition at that point whose mean Kane energy is 1 eV or more lies 1.47 eV higher.", "Direct absorption that is under 1 per μm, but can still matter in a thick piece, begins at the least direct gap of 3.80 eV.", "Some polarisation reaches 1 per μm at 4.70 eV, and at 5.19 eV all of them do, a spread of 0.48 eV. By axis, it is first reached at 4.70 eV along a, 4.95 eV along b and 5.19 eV along c.", "Up to 11 eV, the mean ε₂, smoothed by 0.1 eV, has peaks of 1.9 at 5.9 eV, 2.6 at 7.8 eV and 2.5 at 9.7 eV."]}, "run_times": {"this_property": ["HSE06 single point with band energies (28 atoms, 36 k-points, bands at 4 k-points, spin-polarised): 72 s on 16 vCPUs (AMD EPYC).", "r²SCAN+U single point with independent-particle optics, 2 runs (28 atoms, 150 k-points, spin-polarised): 69 s (1 k-point for the optics, 60 empty bands) and 19 min (87 empty bands, k·p interpolation between the k-points) on 16 vCPUs (AMD EPYC).", "Together these used 5.7 vCPU-hours."]}}